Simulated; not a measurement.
{"formula": "C19H18O", "space_group": "C2", "property": "electric field gradients and quadrupole couplings", "method": {"name": "r²SCAN+rVV10", "program": "dft", "known_error": "In our tests on 74 crystals, 83 quadrupole couplings of various elements lay typically 10% from the measured ones, and within 25% four times in five, though small ones can be far off."}, "notes": ["The gradients are for atoms at rest. Vzz is the tensor's principal value of largest size. A coupling is the size of eQVzz/h, for the isotope's tabulated quadrupole moment Q (Stone, IAEA, INDC(NDS)-0833, 2021). A site's number counts its element's sites in the structure's order.", "Our tests had no ²H. Where water or a CH₃, NH₃ or NH₄ group turns, a measured coupling is an average, and can be far smaller.", "The remaining notes are on the crystal's structure and ground state.", "In a crystal of molecules, the gap in r²SCAN+rVV10 was typically 35 to 45% narrower than by G₀W₀ in our tests."], "caution": "Some of these results are doubtful; see the notes after them.", "structure": {"cell": {"a": 10.397, "b": 6.24, "c": 10.468, "beta": 100.61}, "sites": [["C", "2a", 0, 0, 0], ["C", "4c", 0.0855, 0.6939, 0.1358], ["C", "4c", 0.1166, 0.4251, 0.3092], ["C", "4c", 0.1103, 0.8828, 0.0814], ["C", "4c", 0.1135, 0.928, 0.6693], ["C", "4c", 0.1732, 0.5629, 0.2287], ["C", "4c", 0.1933, 0.296, 0.4007], ["C", "4c", 0.1711, 0.7973, 0.5882], ["C", "4c", 0.19, 0.0602, 0.7596], ["C", "4c", 0.2375, 0.0006, 0.1112], ["H", "4c", 0.0108, 0.4221, 0.2993], ["H", "4c", 0.014, 0.6343, 0.8862], ["H", "4c", 0.0082, 0.9264, 0.6635], ["H", "4c", 0.1482, 0.193, 0.4633], ["H", "4c", 0.112, 0.6939, 0.5175], ["H", "4c", 0.1434, 0.1558, 0.8242], ["H", "4c", 0.2206, 0.1711, 0.0937], ["H", "4c", 0.1947, 0.4447, 0.9503], ["H", "4c", 0.2152, 0.4786, 0.7877], ["O", "2a", 0, 0.1979, 0]], "relaxed_in": "r²SCAN+rVV10", "starting_structure": "a measured one from the Crystallography Open Database"}, "values": {"sites": {"C1": {"Vzz_1e21_V_per_m2": 4.5, "asymmetry": 0.15}, "C2": {"Vzz_1e21_V_per_m2": 3.19, "asymmetry": 0.35}, "C3": {"Vzz_1e21_V_per_m2": 2.96, "asymmetry": 0.24}, "C4": {"Vzz_1e21_V_per_m2": 2.47, "asymmetry": 0.53}, "C5": {"Vzz_1e21_V_per_m2": 3.04, "asymmetry": 0.11}, "C6": {"Vzz_1e21_V_per_m2": 2.81, "asymmetry": 0.25}, "C7": {"Vzz_1e21_V_per_m2": 3.09, "asymmetry": 0.08}, "C8": {"Vzz_1e21_V_per_m2": 3.06, "asymmetry": 0.14}, "C9": {"Vzz_1e21_V_per_m2": 3.06, "asymmetry": 0.13}, "C10": {"Vzz_1e21_V_per_m2": 0.92, "asymmetry": 0.86}, "H1": {"Vzz_1e21_V_per_m2": 2.86, "asymmetry": 0.07, "isotope": "2H", "quadrupole_coupling_size_MHz": 0.198, "highest_NQR_line_MHz": 0.152}, "H2": {"Vzz_1e21_V_per_m2": 2.82, "asymmetry": 0.08, "isotope": "2H", "quadrupole_coupling_size_MHz": 0.195, "highest_NQR_line_MHz": 0.15}, "H3": {"Vzz_1e21_V_per_m2": 2.86, "asymmetry": 0.06, "isotope": "2H", "quadrupole_coupling_size_MHz": 0.198, "highest_NQR_line_MHz": 0.151}, "H4": {"Vzz_1e21_V_per_m2": 2.86, "asymmetry": 0.06, "isotope": "2H", "quadrupole_coupling_size_MHz": 0.197, "highest_NQR_line_MHz": 0.151}, "H5": {"Vzz_1e21_V_per_m2": 2.89, "asymmetry": 0.06, "isotope": "2H", "quadrupole_coupling_size_MHz": 0.2, "highest_NQR_line_MHz": 0.153}, "H6": {"Vzz_1e21_V_per_m2": 2.86, "asymmetry": 0.06, "isotope": "2H", "quadrupole_coupling_size_MHz": 0.198, "highest_NQR_line_MHz": 0.151}, "H7": {"Vzz_1e21_V_per_m2": 2.8, "asymmetry": 0.02, "isotope": "2H", "quadrupole_coupling_size_MHz": 0.194, "highest_NQR_line_MHz": 0.146}, "H8": {"Vzz_1e21_V_per_m2": 2.7, "asymmetry": 0.03, "isotope": "2H", "quadrupole_coupling_size_MHz": 0.187, "highest_NQR_line_MHz": 0.142}, "H9": {"Vzz_1e21_V_per_m2": 2.81, "asymmetry": 0.03, "isotope": "2H", "quadrupole_coupling_size_MHz": 0.194, "highest_NQR_line_MHz": 0.147}, "O": {"Vzz_1e21_V_per_m2": -17.5, "asymmetry": 0.15, "Vzz_axis": "at 90° to its shortest bond (to C)", "isotope": "17O", "quadrupole_coupling_size_MHz": 10.8, "highest_NQR_line_MHz": 3.23}}}, "ground_state": {"method": "r²SCAN+rVV10", "program": "dft", "energy_above_hull_meV_per_atom": 167, "magnetic_order": "none"}, "notes_on_the_results": {"notes": ["By Löwdin's projections, O's p orbital along the axis of Vzz holds 1.85 electrons, and the two across it 1.45 each on average. These counts move charge from anions to cations, so they compare only between sites with like neighbours, and to about 0.03 electron. In our tests such counts followed large changes of a gradient, but not always those of about 10%.", "Where the asymmetry is near 1, Vzz's sign and axis say little.", "The remaining notes are on the crystal's structure and ground state.", "The crystal's relaxation moved far from the starting structure.", "Its volume ends 8% smaller than in the measured structure from which it began. The calculation leaves out thermal and zero-point expansion."]}, "run_times": {"this_property": ["r²SCAN+rVV10 single point with electric field gradients (38 atoms, 108 k-points): 11 s on 16 vCPUs (AMD EPYC).", "r²SCAN+rVV10 single point (38 atoms, 108 k-points): 28 s on 16 vCPUs (Intel Xeon).", "Together these used 10 vCPU-minutes."]}}